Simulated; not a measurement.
{"formula": "GaAlSe3", "space_group": "Cc", "property": "surface energy and band edges", "of": {"face": "(0 1 0)", "termination": "AlSe2, with Ga2Se2 at 1.97 Å beneath it as cut"}, "method": {"name": "r²SCAN+rVV10 on a slab, with HSE06 for the band edges that are marked so", "program": "dft", "known_error": "In our tests on ten faces, ionisation energies were on average 0.4 eV off in HSE06 and 0.8 in r²SCAN, and up to 1.1 and 1.7 too low (MgO), and seven faces' affinities 0.3 and 0.4 eV off on average, and up to 0.9 and 1.2; the surface energy is untested."}, "notes": ["The band edges are the crystal's own, and leave out the face's states in the gap.", "The cut breaks 4.8 Al–Se (2.43 Å) bonds per nm², for the two new faces together.", "The slab is bare and stoichiometric. A learned potential (PET-OMat) chose its cut and starting positions, from which r²SCAN+rVV10 relaxed it, with its middle held. A reconstruction may have been missed.", "The remaining notes are on the crystal's structure and ground state.", "The gap in r²SCAN+rVV10 is typically 20 to 30% too narrow, by our tests."], "structure": {"cell": {"a": 6.671, "b": 11.716, "c": 6.65, "beta": 108.49}, "sites": [["Ga", "4a", 0, 0.2474, 0], ["Al", "4a", 0.0306, 0.4149, 0.5039], ["Se", "4a", 0.3705, 0.0779, 0.6206], ["Se", "4a", 0.3886, 0.2572, 0.1124], ["Se", "4a", 0.3965, 0.4163, 0.6419]], "relaxed_in": "r²SCAN+rVV10", "starting_structure": "a calculated one, made by putting other elements into a structure from the Materials Project or the Crystallography Open Database and relaxing it with the learned potential PET-OMat", "slab": {"atoms": 40, "thickness_A": 23.4, "surface_cell": {"a": 6.65, "b": 6.67, "gamma": 108.5}}}, "values": {"surface_energy_J_per_m2": 0.58, "ionisation_energy_eV": 5.73, "electron_affinity_eV": 3.75, "ionisation_energy_hse06_eV": 6.03, "electron_affinity_hse06_eV": 3.52, "gap_at_face_eV": 1.86, "empty_surface_states_below_conduction_bottom_eV": 0.13, "tensile_surface_stress_averaged_over_directions_N_per_m": -0.1, "outer_atoms_move_out_from_slab_middle_A": {"Se": {"least": -0.01, "greatest": 0.1}, "Al": -0.45}}, "ground_state": {"method": "r²SCAN+rVV10", "program": "dft", "energy_above_hull_meV_per_atom": 5, "magnetic_order": "none"}, "notes_on_the_results": {"notes": ["Another cut of this face gives 0.6 J/m²."]}, "run_times": {"this_property": ["The learned potential PET-OMat, first guess at the structure, which DFT may not use (10 atoms): 8 s on 4 vCPUs (Intel Xeon).", "The learned potential PET-OMat, screening and relaxations of candidate slabs, 4 runs (at most 128 atoms): from 44 s (1 face) to 6.3 min (15 faces) on 16 vCPUs (AMD EPYC), summing to 14 min.", "r²SCAN+rVV10 single point, 20 runs: from 15 s (40 atoms, 12 k-points, cell with vacuum) to 5.2 min (80 atoms, 45 k-points, cell with vacuum) on 16 vCPUs (AMD EPYC), summing to 27 min.", "r²SCAN+rVV10 single point, 6 runs: from 14 s (10 atoms, 64 k-points) to 28 s (30 atoms, 4 k-points, cell with vacuum) on 4 vCPUs (AMD EPYC), summing to 2.0 min.", "r²SCAN+rVV10 relaxation in a fixed cell, 7 runs (cell with vacuum): from 29 s (30 atoms, 9 k-points, 5 steps) to 2.4 min (40 atoms, 36 k-points, 6 steps) on 16 vCPUs (AMD EPYC), summing to 7.1 min.", "r²SCAN+rVV10 single point with band energies, 3 runs (40 atoms, bands at 20 k-points, cell with vacuum): from 53 s (12 k-points) to 2.1 min (81 k-points) on 16 vCPUs (AMD EPYC), summing to 4.3 min.", "r²SCAN+rVV10 single point with band energies, 2 runs (10 atoms, bands at 1 k-point): 10 s (30 k-points) and 11 s (36 k-points) on 4 vCPUs (AMD EPYC).", "HSE06 single point with band energies (10 atoms, 36 k-points, bands at 2 k-points): 21 s on 16 vCPUs (AMD EPYC).", "HSE06 single point, 3 runs (30 atoms, cell with vacuum): from 36 s (4 k-points) to 2.6 min (12 k-points) on 16 vCPUs (AMD EPYC), summing to 3.8 min.", "Together these used 15 vCPU-hours.", "These runs were for 7 cuts of its faces together."]}}